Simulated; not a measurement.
{"formula": "Y2Pd9Cu", "space_group": "P4/mmm", "property": "relaxed structure and formation energy", "method": {"name": "r²SCAN", "program": "dft", "known_error": "On alloys and other crystals with few anions or none in our tests, it missed measured formation enthalpies by 0.05 eV per atom and volumes by 1.5% on average. Its competing phases and elements may have used any of our builds. Put on one zero, their energies agreed within 0.13 meV per atom in nine of ten, but about one magnetic run in fifty ended in another state."}, "notes": ["A learned potential took the relaxation's first steps, and DFT finished it. No distortion of lower symmetry was looked for, except any that an order of spins or orbitals brings, so the crystal may be unstable against one.", "The hull is built from a list of measured and predicted phases of these elements, in the same method. Most of those were relaxed by a learned potential and then loosely by DFT, which in a few left the potential's cell as it was.", "In our tests the cohesive energies of 22 transition metals missed by 0.4 eV per atom on average, and a compound carries its elements' errors in proportion.", "The states at the Fermi level are averaged over about 0.1 eV.", "A label such as Pd1 counts that element's sites, in the structure's order.", "The formation energy is relative to hcp Y (ferromagnetic in r²SCAN, unlike the real metal; the moments lower that metal by about 40 meV per Y atom), fcc Pd (ferromagnetic in r²SCAN, unlike the real metal; the moments lower that metal by about 10 meV per Pd atom) and fcc Cu.", "Our list of phases has no other structure of this formula, so none was compared."], "caution": "Some of these results are doubtful; see the notes after them.", "values": {"formation_energy_eV_per_atom": -0.58, "energy_above_hull_meV_per_atom": 32, "cohesive_energy_eV_per_atom": 4.67, "band_gap_eV": 0.0, "states_at_fermi_level_per_eV_per_atom": 0.9, "unenhanced_sommerfeld_coefficient_mJ_per_K2_per_mol_of_atoms": 2.13, "density_g_per_cm3": 10.23, "volume_Å3_per_atom": 16.21, "magnetic_order": "ferromagnetic", "kind_of_order_is_decided_in_this_method": false, "net_moment_μB_per_formula_unit": 0.33, "dimensions_of_bonding": 3, "is_polar": false, "nearest_neighbours_Å": {"Pd–Cu": 2.71, "Pd–Pd": 2.71, "Y–Pd": 2.87}, "neighbours": {"Y": "12 Pd (4 at 2.87, 4 at 2.88 and 4 at 2.91 Å) [cuboctahedron]", "Pd1": "8 Pd at 2.71 Å and 4 Cu at 2.87 Å [cuboctahedron]", "Pd2": "8 Pd (4 at 2.87 and 4 at 2.88 Å) and 4 Y at 2.91 Å [cuboctahedron]", "Pd3": "4 Y at 2.87 Å and 8 Pd (4 at 2.88 and 4 at 2.90 Å) [cuboctahedron]", "Pd4": "8 Pd (2 at 2.71, 4 at 2.87 and 2 at 2.90 Å), 2 Cu at 2.71 Å and 2 Y at 2.88 Å [cuboctahedron]", "Cu": "12 Pd (8 at 2.71 and 4 at 2.87 Å) [cuboctahedron]"}, "shortest_distances_of_other_pairs_Å": {"Y–Cu": 3.84}, "lowest_mixture_of_other_formulas": [{"formula": "YPd3", "space_group": "Pm-3m", "share_of_atoms": 0.5, "formation_energy_eV_per_atom": -0.883, "structure_is_from": "the Materials Project"}, {"formula": "YPd7", "space_group": "Fm-3m", "share_of_atoms": 0.333, "formation_energy_eV_per_atom": -0.448, "structure_is_by_analogy": true}, {"formula": "PdCu", "space_group": "Pm-3m", "share_of_atoms": 0.167, "formation_energy_eV_per_atom": -0.124, "structure_is_from": "the Materials Project"}], "energy_above_that_mixture_meV_per_atom": 32}, "structure": {"cell": {"a": 4.054, "c": 11.837}, "sites": [["Y", "2g", 0, 0, 0.3242], ["Pd", "1c", 0.5, 0.5, 0], ["Pd", "2e", 0, 0.5, 0.5], ["Pd", "2h", 0.5, 0.5, 0.3266], ["Pd", "4i", 0, 0.5, 0.1513], ["Cu", "1a", 0, 0, 0]], "relaxed_in": "r²SCAN", "before_relaxation": {"source": "a calculated one from the Alexandria database", "space_group": "P4/mmm", "cell": {"a": 4.087, "c": 12.037}, "sites": [["Y", "2g", 0, 0, 0.3246], ["Pd", "1c", 0.5, 0.5, 0], ["Pd", "2e", 0, 0.5, 0.5], ["Pd", "2h", 0.5, 0.5, 0.3269], ["Pd", "4i", 0, 0.5, 0.152], ["Cu", "1a", 0, 0, 0]]}}, "notes_on_the_results": {"notes": ["The magnetic order is undecided, since the lowest states are too close to rank with confidence. DFT often gives a metal weak moments that the real one lacks, so this one's may not be real."]}, "run_times": {"relaxation_and_ground_state": ["The learned potential PET-MAD, first guess at the structure, which DFT may not use (12 atoms): 12 s on 4 vCPUs (AMD EPYC).", "r²SCAN single point, 12 runs (12 atoms): from 11 s (243 k-points, light settings) to 31 s (243 k-points, spin-polarised, light settings) on 4 vCPUs (Intel Xeon), summing to 4.6 min.", "r²SCAN single point, 2 runs (12 atoms, spin-polarised): 13 s (243 k-points, light settings) and 14 s (432 k-points) on 16 vCPUs (AMD EPYC).", "r²SCAN relaxation, 3 runs (12 atoms, 4 steps): from 7 s (432 k-points) to 21 s (432 k-points, spin-polarised) on 16 vCPUs (AMD EPYC), summing to 39 s.", "r²SCAN single point with band energies (12 atoms, 432 k-points, bands at 115 k-points, spin-polarised): 20 s on 16 vCPUs (AMD EPYC).", "Together these used 42 vCPU-minutes."]}}